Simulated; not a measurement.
{"formula": "Ca2ScS3", "space_group": "P-3m1", "property": "plasma frequency and Fermi velocity", "method": {"name": "r²SCAN", "program": "The DFT code and BoltzTraP2 26.3.1", "known_error": "In our tests on 28 metals, its plasma frequencies missed the measured ones by 13% in the median and were mostly too high, most of all in the magnets Fe and FeSn, at 1.7 and 2.6 times the measured."}, "notes": ["BoltzTraP2 interpolated the bands from 449 irreducible k-points. The sums over the Fermi surface are at 300 K, without spin–orbit coupling. The plasma frequency is Drude's, unscreened. All electrons are taken to have one mean free path λ, which isn't calculated. Correlations that make electrons heavier are left out."], "values": {"plasma_frequency_eV": 3.11, "rms_fermi_velocity_1e5_m_per_s": 5.24, "resistivity_times_mean_free_path_1e-16_ohm_m2": 27.2, "lowest_plasma_frequency_eV": 1.4, "highest_plasma_frequency_eV": 3.68, "resistivity_times_mean_free_path_along_best_axis_1e-16_ohm_m2": 19.5, "resistivity_times_mean_free_path_along_worst_axis_1e-16_ohm_m2": 128}, "structure": {"cell": {"a": 3.874, "c": 9.654}, "sites": [["Ca", "2d", "1/3", "2/3", 0.3273], ["Sc", "1a", 0, 0, 0], ["S", "1b", 0, 0, 0.5], ["S", "2d", "1/3", "2/3", 0.8493]], "relaxed_in": "r²SCAN", "starting_structure": "a calculated one from the Open Quantum Materials Database"}, "ground_state": {"method": "r²SCAN", "program": "dft", "energy_above_hull_meV_per_atom": 42, "magnetic_order": "none"}, "notes_on_the_results": {"notes": ["The plasma frequency is 3.68 eV in the ab plane and 1.40 along c, with a root mean square of 3.11. On their own k-mesh, these sums have 0.28 states per eV and atom at the Fermi level.", "The resistivity times λ is 19.5 × 10⁻¹⁶ Ω m² in the ab plane and 128 along c, with a harmonic mean of 27.2."]}, "run_times": {"this_property": ["r²SCAN single point with band energies, 2 runs (6 atoms, 400 k-points): 13 s (bands at 69 k-points) and 14 s (bands at 204 k-points) on 4 vCPUs (AMD EPYC).", "r²SCAN single point with band energies, 3 runs (6 atoms, 400 k-points): from 6 s to 7 s (both of those: bands at 320 k-points) on 16 vCPUs (AMD EPYC), summing to 19 s.", "BoltzTraP2, band interpolation and Boltzmann transport, 3 runs (6 atoms, 2 bands): from 3 s (69 irreducible k-points) to 3 s (449 irreducible k-points) on 4 vCPUs (AMD EPYC), summing to 9 s.", "Together these used 7.5 vCPU-minutes."]}}